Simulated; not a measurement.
{"what": "The passage of one Ca atom through monolayer 1H-MoS₂ with a vacancy of one Mo and all its six S neighbours.", "series": ["Metals through monolayer 1H-MoS₂ with a vacancy of one Mo and all its six S neighbours (the metal changes)", "Ca through openings in monolayer 1H-MoS₂ (the opening changes)"], "method": "Plane-wave PAW DFT in our DFT code, with a smooth cutoff about 450 eV, Gaussian smearing of 0.01 eV, a dipole correction and a search for lower electronic states at each minimum and top. Structures, and every value that names no other method, are from r²SCAN+rVV10 on Γ alone, at its own lattice constant. The values of HSE06+rVV10, rev-vdW-DF2, RPBE are single points at those structures, and not their own minima or saddles. HSE06's rVV10 has our DFT code's own fitted damping. RPBE has no dispersion. Each value under energies includes the change that r²SCAN+rVV10 gave on a Γ-centred 3×3 k-mesh. The periodic cell is neutral, with one guest, and the sheet free-standing, with no substrate, metal film or field. Energies are static, with no zero-point or thermal terms, and with collinear spin and no spin–orbit coupling.", "search": "The learned potential PET-MAD-S 1.6 proposed the structures: it dropped the atom on up to ten spots of each face (or of one, where they're alike) and put it at 16 random places in the sheet, all within 3.8 Å of the defect's middle, and relaxed 5 ways through, of which 1 had its minima relaxed in DFT. The minima and tops given here were then relaxed in r²SCAN+rVV10, with every atom free and the cell fixed, the tops by a climbing elastic band. The atom was also dropped into the widest channel in r²SCAN+rVV10 itself. The path is the lowest over all those hops, which may be joined through copies by symmetry. Hops that looked far lower than the highest weren't climbed. No path was tried on which the atom stays behind in place of one of the sheet's, so a lower route may exist.", "lab_check": "The barriers are unchecked, as we found no measured one for a metal's passage through a known opening. Against related measurements, mostly on supported sheets or bulk crystals, r²SCAN+rVV10 missed two of our marks. Taking a top under the free atom's energy plus 0.3 eV as passable, it gave 4 of 5 reported outcomes (3 of them inferred with DFT's help), but not the only one that was blocked, Au at bilayer silica. For K on graphene it gave a binding 46% (0.46 eV) stronger, and a height just over 7% lower, than those on graphite, against marks of 25% and 7%. It met our marks on 6 bond lengths in graphene's holes (1.2% off on average; 4 are EXAFS fits of N-doped carbon powders) and on adatoms' sites and magnetism (5 of 6 right, but not Co's site).", "known_errors": "The search can miss a lower path or minimum. A second one, with other random starts and twice the effort, moved 5 of 58 random cases' barriers by over 0.1 eV: one down by 0.4 eV (53%), and four up by 8 to 14%. Another learned potential led DFT to a barrier over 0.1 eV lower in 2 of 27 (by 4 to 5%), and to such a deeper minimum in 1 of 28 (by 7% of its binding). Cells about twice as large moved 10 barriers by 0.05 eV on average (1.5% of their mean, but 45% of the smallest), and their binding energies by up to 7%, though the cases that depend most on the k-mesh weren't among them. In 4 cases VASP, on the same structures, differed by up to 0.02 eV in the barrier (at most 8%) and up to 0.13 eV in the binding energy (29% of that one).", "definitions": "A minimum counts if the guest has pulled none of the sheet's atoms from its place and lies within 4.6 Å of the defect's axis, or else only where no other was found. A landing is the lowest such one that an atom dropped from that side relaxed into, which can lie within the sheet, or at which the proposed paths stopped at over 2.1 Å from the middle on that side, if the way from there has the same top. A barrier is the path's top over that landing, so it leaves out the energy to get away again afterwards. The binding energy is the free atom's and the empty sheet's, less that of the deepest minimum that counts, which needn't lie on the path. A height is over the sheet's middle plane, as that lies about the atom. The solid metal is fcc Ca.", "empty_sheet": {"cell": "Mo26S48", "unstrained_lattice_constant_A": 3.172, "faces_are_alike": true, "widest_straight_channel_radius_to_the_nuclei_A": 3.09, "cell_moment_muB": {"r²SCAN+rVV10": 6.0, "HSE06+rVV10": 6.0, "rev-vdW-DF2": 6.0, "RPBE": 6.0}, "highest_filled_and_lowest_empty_level_from_the_upper_vacuum_eV": {"r²SCAN+rVV10": [-5.71, -5.42], "HSE06+rVV10": [-6.04, -5.33]}, "about": "This is the lowest form that was found from starts near the plain cut. One whose atoms have hopped to other sites could be lower.", "largest_move_as_the_opening_relaxed_A": 0.31}, "free_atom_moment_muB": {"r²SCAN+rVV10": 0.0, "HSE06+rVV10": 0.0, "rev-vdW-DF2": 0.0, "RPBE": 0.0}, "outcome": "In r²SCAN+rVV10 the opening holds the atom 3.8 eV more tightly than the perfect sheet does, so getting away costs more than passing.", "energies": {"barrier_from_above_eV": {"r²SCAN+rVV10": 0.81, "HSE06+rVV10": 0.54, "rev-vdW-DF2": 0.67, "RPBE": 0.84}, "binding_energy_eV": {"r²SCAN+rVV10": 5.59, "HSE06+rVV10": 5.41, "rev-vdW-DF2": 5.11, "RPBE": 4.64}, "top_over_the_free_atom_eV": {"r²SCAN+rVV10": -4.78, "HSE06+rVV10": -4.87, "rev-vdW-DF2": -4.45, "RPBE": -3.8}, "deepest_minimum_over_the_solid_metal_eV": {"r²SCAN+rVV10": -3.36}, "top_over_the_solid_metal_eV": {"r²SCAN+rVV10": -2.54}, "deepest_minimum_over_an_adatom_on_the_perfect_sheet_eV": {"r²SCAN+rVV10": -3.83, "HSE06+rVV10": -3.86, "rev-vdW-DF2": -3.76, "RPBE": -3.89}, "top_over_an_adatom_on_the_perfect_sheet_eV": {"r²SCAN+rVV10": -3.02, "HSE06+rVV10": -3.33, "rev-vdW-DF2": -3.09, "RPBE": -3.05}}, "agreement": {"barrier_from_above": "The 4 functionals span 0.30 eV (37% of r²SCAN+rVV10's value), and agree on the sign.", "binding_energy": "The 4 functionals span 0.95 eV (17% of r²SCAN+rVV10's value), and agree on the sign.", "top_over_the_free_atom": "The 4 functionals span 1.07 eV (22% of r²SCAN+rVV10's value), and agree on the sign."}, "rates": {"about": "log₁₀ of the passages a second of an atom at the upper landing, by Arrhenius's law with an assumed, and not calculated, attempt frequency of 10¹³ per second. It leaves out getting away on the far side, and the atom's leaving by easier ways.", "at_100_C": {"r²SCAN+rVV10": 2.1, "HSE06+rVV10": 5.7, "rev-vdW-DF2": 4.0, "RPBE": 1.7, "spread_in_decades": 4.1}, "at_400_C": {"r²SCAN+rVV10": 6.9, "HSE06+rVV10": 9.0, "rev-vdW-DF2": 8.0, "RPBE": 6.7, "spread_in_decades": 2.2}}, "landing_from_above": {"height_A": 1.46, "nearest_neighbours_A": {"S": [3.21, 3.24, 3.24], "Mo": [3.35, 3.35, 3.41, 3.41, 3.45, 3.45]}, "guest_hirshfeld_moment_muB": 0.04, "guest_bader_charge_e": 1.47, "largest_move_of_a_sheet_atom_A": 0.19, "cell_moment_muB": {"r²SCAN+rVV10": 2.0, "HSE06+rVV10": 2.0, "rev-vdW-DF2": 2.0, "RPBE": 2.0}, "highest_filled_and_lowest_empty_level_from_the_upper_vacuum_eV": {"r²SCAN+rVV10": [-5.55, -5.2], "HSE06+rVV10": [-5.9, -5.02]}}, "top_of_the_path": {"height_A": -0.0, "nearest_neighbours_A": {"Mo": [3.12, 3.12, 3.14, 3.14, 3.14, 3.14]}, "guest_hirshfeld_moment_muB": 0.12, "guest_bader_charge_e": 1.34, "largest_move_of_a_sheet_atom_A": 0.09, "cell_moment_muB": {"r²SCAN+rVV10": 2.0, "HSE06+rVV10": 2.0, "rev-vdW-DF2": 4.0, "RPBE": 4.0}, "highest_filled_and_lowest_empty_level_from_the_upper_vacuum_eV": {"r²SCAN+rVV10": [-5.75, -5.49], "HSE06+rVV10": [-6.06, -5.31]}, "energy_of_bending_the_sheet_alone_eV": 0.08}, "path": {"about": "From above to below, in r²SCAN+rVV10, without the finer mesh. Energies count from the landing from above, and the images' include the smearing's entropy.", "steps": [{"minimum_eV": 0.0, "height_A": 1.46, "nearest_neighbours_A": {"S": [3.21, 3.24, 3.24], "Mo": [3.35, 3.35, 3.41, 3.41, 3.45, 3.45]}}, {"hop": "climbed", "top_eV": 0.83, "images_height_A": [1.46, 0.79, -0.0, -0.51, -0.98, -1.46], "images_eV": [0.0, 0.36, 0.83, 0.6, 0.21, 0.0], "images_cell_moment_muB": [2.0, 2.0, 2.0, 2.0, 2.0, 2.0]}, {"minimum_eV": 0.0, "height_A": -1.46, "nearest_neighbours_A": {"S": [3.21, 3.24, 3.24], "Mo": [3.35, 3.35, 3.41, 3.41, 3.45, 3.45]}}], "crosses_this_far_from_the_axis_A": 0.0}, "structures": {"about": "Cartesian positions in Å, from r²SCAN+rVV10, of the guest and of 24 of the sheet's atoms about its way.", "cell": [[14.276, 8.242, 0.0], [-14.276, 8.242, 0.0], [0.0, 0.0, 17.0]], "empty": ["Mo 3.09 -0.19 0.00", "S 4.68 -0.92 1.57", "S 4.68 -0.92 -1.57", "S -2.93 1.67 1.52", "S -2.93 1.67 -1.52", "Mo -1.41 2.75 0.00", "S -1.55 4.52 1.56", "S -1.55 4.52 -1.56", "Mo 1.41 2.75 0.00", "S 2.93 1.67 1.52", "S 2.93 1.67 -1.52", "S 1.55 4.52 1.56", "S 1.55 4.52 -1.56", "Mo -1.73 -2.60 0.00", "S 0.00 -3.36 1.51", "S 0.00 -3.36 -1.51", "Mo 1.73 -2.60 0.00", "S 3.16 -3.60 1.57", "S 3.16 -3.60 -1.57", "S -3.16 -3.60 1.57", "S -3.16 -3.60 -1.57", "S -4.68 -0.92 1.57", "S -4.68 -0.92 -1.56", "Mo -3.09 -0.19 0.00"], "landing_from_above": ["Ca -0.03 -0.02 1.44", "Mo 3.08 -0.21 -0.05", "S 4.66 -0.94 1.54", "S 4.71 -0.94 -1.58", "S -2.81 1.64 1.55", "S -2.94 1.71 -1.55", "Mo -1.37 2.74 -0.04", "S -1.54 4.50 1.54", "S -1.56 4.53 -1.58", "Mo 1.35 2.77 -0.04", "S 2.75 1.59 1.54", "S 2.91 1.68 -1.54", "S 1.52 4.51 1.54", "S 1.54 4.55 -1.58", "Mo -1.65 -2.55 -0.04", "S 0.01 -3.25 1.55", "S 0.01 -3.40 -1.55", "Mo 1.69 -2.56 -0.04", "S 3.13 -3.58 1.54", "S 3.15 -3.62 -1.58", "S -3.11 -3.56 1.53", "S -3.14 -3.60 -1.57", "S -4.64 -0.91 1.53", "S -4.68 -0.92 -1.57", "Mo -3.03 -0.15 -0.04"], "top_of_the_path": ["Ca 0.01 0.01 0.00", "Mo 3.15 -0.16 0.00", "S 4.70 -0.93 1.57", "S 4.70 -0.93 -1.57", "S -2.97 1.73 1.53", "S -2.97 1.73 -1.53", "Mo -1.44 2.79 0.00", "S -1.57 4.53 1.57", "S -1.57 4.53 -1.57", "Mo 1.43 2.81 0.00", "S 2.93 1.69 1.53", "S 2.93 1.69 -1.53", "S 1.54 4.54 1.57", "S 1.54 4.54 -1.57", "Mo -1.65 -2.63 0.00", "S 0.01 -3.44 1.53", "S 0.01 -3.44 -1.53", "Mo 1.69 -2.64 0.00", "S 3.14 -3.62 1.57", "S 3.14 -3.62 -1.57", "S -3.13 -3.60 1.56", "S -3.13 -3.60 -1.56", "S -4.68 -0.91 1.56", "S -4.68 -0.91 -1.56", "Mo -3.10 -0.12 0.00"]}, "run_times": ["relaxation with r²SCAN+rVV10 in our DFT code (3 atoms): 6 s on 8 vCPUs (AMD EPYC).", "starting structures, relaxed by the learned potential PET-MAD-S 1.6 (74 atoms): 49 s on 4 vCPUs (AMD EPYC).", "r²SCAN+rVV10 relaxations in our DFT code, with searches for lower electronic states, 21 runs (74 to 75 atoms): 299 to 3,853 s each on 16 vCPUs (AMD EPYC, AMD EPYC 9755).", "a search for resting places and paths, by the learned potential PET-MAD-S 1.6 (75 atoms): 406 s on 8 vCPUs (AMD EPYC).", "r²SCAN+rVV10 climbing elastic band in our DFT code, with a search for lower electronic states at its top (75 atoms): 1,626 s on 16 vCPUs (Intel Xeon).", "single points in our DFT code, with searches for lower electronic states, by r²SCAN+rVV10, rev-vdW-DF2, RPBE, 4 runs (1 to 75 atoms): 50 to 1,763 s each on 16 vCPUs (AMD EPYC, Intel Xeon).", "HSE06+rVV10 single point in our DFT code, started from r²SCAN+rVV10's, with searches for lower electronic states, 3 runs (1 to 75 atoms): 21 to 110 s each on one H100.", "single points in our DFT code, with searches for lower electronic states, by r²SCAN+rVV10 (74 atoms): 482 s on 16 vCPUs (Intel Xeon).", "HSE06+rVV10 single point in our DFT code, started from r²SCAN+rVV10's, with searches for lower electronic states (74 atoms): 161 s on one H200.", "r²SCAN+rVV10 relaxation of the solid metal in our DFT code (1 atoms): 23 s on 8 vCPUs (AMD EPYC)."]}